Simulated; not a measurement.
{"formula": "Ca2MgPd2", "space_group": "C2/c", "property": "plasma frequency and Fermi velocity", "method": {"name": "r²SCAN", "program": "The DFT code and BoltzTraP2 26.3.1", "known_error": "In our tests on 28 metals, its plasma frequencies missed the measured ones by 13% in the median and were mostly too high, most of all in the magnets Fe and FeSn, at 1.7 and 2.6 times the measured."}, "notes": ["BoltzTraP2 interpolated the bands from 2076 irreducible k-points. The sums over the Fermi surface are at 300 K, without spin–orbit coupling. The plasma frequency is Drude's, unscreened. All electrons are taken to have one mean free path λ, which isn't calculated. Correlations that make electrons heavier are left out."], "caution": "The crystal's structure or ground state is in some doubt; see the notes after the results.", "values": {"plasma_frequency_eV": 4.11, "rms_fermi_velocity_1e5_m_per_s": 5.84, "resistivity_times_mean_free_path_1e-16_ohm_m2": 18.0, "lowest_plasma_frequency_eV": 3.59, "highest_plasma_frequency_eV": 4.67, "resistivity_times_mean_free_path_along_best_axis_1e-16_ohm_m2": 14.5, "resistivity_times_mean_free_path_along_worst_axis_1e-16_ohm_m2": 22.1}, "structure": {"cell": {"a": 10.21, "b": 5.753, "c": 8.004, "beta": 103.75}, "sites": [["Ca", "8f", 0.1496, 0.1396, 0.1484], ["Mg", "4e", 0, 0.6228, 0.25], ["Pd", "8f", 0.1338, 0.361, 0.5051]], "relaxed_in": "r²SCAN", "starting_structure": "a calculated one from the Alexandria database"}, "ground_state": {"method": "r²SCAN", "program": "dft", "energy_above_hull_meV_per_atom": 9, "magnetic_order": "none"}, "notes_on_the_results": {"notes": ["The plasma frequency is 4.67 eV at 3° from [10−1], 4.00 along b and 3.59 at 11° from [101], with a root mean square of 4.11. On their own k-mesh, these sums have 0.43 states per eV and atom at the Fermi level.", "The resistivity times λ is 14.5 × 10⁻¹⁶ Ω m² at 2° from [10−1], 19.2 along b and 22.1 at 12° from [101], with a harmonic mean of 18.0.", "The remaining notes are on the crystal's structure and ground state.", "The crystal lies 9 meV per atom above another structure of this formula, one from the Materials Project in space group Immm."]}, "run_times": {"this_property": ["r²SCAN single point with band energies, 8 runs (10 atoms, 200 k-points): from 11 s (bands at 93 k-points) to 31 s (bands at 690 k-points) on 16 vCPUs (AMD EPYC), summing to 2.9 min.", "BoltzTraP2, band interpolation and Boltzmann transport, 4 runs (10 atoms, 6 bands): from 5 s (93 irreducible k-points) to 22 s (2,076 irreducible k-points) on 4 vCPUs (AMD EPYC), summing to 38 s.", "Together these used 49 vCPU-minutes."]}}